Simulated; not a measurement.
{"formula": "Na2CaNpBr8", "space_group": "P2/m", "property": "Mössbauer parameters", "of": {"nucleus": "237Np"}, "method": {"name": "r²SCAN", "program": "dft", "known_error": "In our tests its isomer shifts missed 6 measured ones by 6 mm/s on average, of a range of 92."}, "notes": ["The parameters are for atoms at rest. They are calculated with harder PAW data than usual. Velocities are for the γ ray of 59.54 keV. They are calculated without the U, on the structure and in the magnetic order that r²SCAN+U gave. The coupling is eQVzz, for the ground level's tabulated quadrupole moment Q of +3886 mb (Stone, IAEA, INDC(NDS)-0833, 2021).", "The isomer shift is against NpAl₂, from the density at the nucleus by a straight line that is fitted to the measured shifts of 6 sites. So few sites, of which only one is in a metal, make the known error itself unsure. The one of Np(VI) was missed by 16 mm/s when it was left out of the fit. We haven't compared this nucleus's calculated couplings with measured ones.", "Spin–orbit coupling is left out, which can move the gradients at and beside Np. In our tests it moved some heavy elements' by next to nothing, and Bi's in Bi₂Se₃ by over half.", "The gradients are those of the magnetic state, whose order, uneven filling of the orbitals or slight distortion can give a site a gradient or an asymmetry that the structure's symmetry forbids.", "The remaining notes are on the crystal's structure and ground state.", "The ground state's moments on neptunium are the spins alone, without the orbital moments that spin–orbit coupling brings. The real moments on neptunium, and their order, may be quite different, or they may vanish.", "r²SCAN+U can choose the wrong magnetic order, or give one to a crystal that really has none."], "caution": "The crystal's structure or ground state is in some doubt; see the notes after the results.", "structure": {"cell": {"a": 6.635, "b": 8.666, "c": 6.998, "beta": 93.1}, "sites": [["Na", "2i", 0, 0.2366, 0], ["Ca", "1g", 0.5, 0, 0.5], ["Np", "1h", 0.5, 0.5, 0.5], ["Br", "2m", 0.2389, 0, 0.1751], ["Br", "2n", 0.2444, 0.5, 0.1752], ["Br", "4o", 0.2712, 0.2656, 0.6546]], "relaxed_in": "r²SCAN+U (U = 1 eV on Np)", "starting_structure": "a calculated one from the Alexandria database"}, "values": {"sites": {"Np": {"isomer_shift_mm_per_s": -1, "quadrupole_coupling_mm_per_s": null}}}, "ground_state": {"method": "r²SCAN+U", "program": "dft", "energy_above_hull_meV_per_atom": 28, "magnetic_order": "antiferromagnetic", "kind_of_order_is_decided_in_this_method": false}, "notes_on_the_results": {"notes": ["At Np the calculation gives a quadrupole coupling eQVzz of +13.83 mm/s, from Vzz = +7.07 at 87° to its shortest bond (to Br) and η = 0.12, with Vzz in 10²¹ V/m².", "No quadrupole coupling is given as a value, since the f shell may be partly filled, and this calculation can't be relied on for which of its orbitals are filled.", "No hyperfine field is given, since at Np it usually comes mostly from the 5f electrons' orbital moment, which needs spin–orbit coupling.", "The remaining notes are on the crystal's structure and ground state.", "The magnetic order is undecided, since the lowest states are too close to rank with confidence.", "The electrons with a U may settle in several states, and this is the lowest that a search found in this cell."]}, "run_times": {"this_property": ["r²SCAN single point, 2 runs (24 atoms, spin-polarised): 97 s (54 k-points) and 1.7 min (16 k-points) on 16 vCPUs (Intel Xeon).", "r²SCAN single point with electric field gradients (24 atoms, 54 k-points, spin-polarised, 800 eV cutoff): 8.0 min on 16 vCPUs (Intel Xeon).", "Together these used 3.0 vCPU-hours."]}}